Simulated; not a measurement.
{"formula": "YVO4", "space_group": "I4_1/amd", "property": "point defect", "of": {"defect": "Cl on O's site"}, "method": {"name": "HSE06 supercell at one k-point, with the atoms relaxed from where r²SCAN left them after a search in PBEsol, and corrected for its size, with r²SCAN's changes of energy in a larger supercell of 96 atoms", "program": "VASP 6.6.1, with our DFT code for the band gap and the permittivities, and pydefect 0.10.1 for the correction", "known_error": "Twenty donors' levels were 0.13 eV from measured ones on average, but the eight deeper than 0.1 eV were 0.3 off and the worst 1.2; those tests had no larger supercell and no relaxation in the hybrid."}, "notes": ["Charges from +1 to −1 were calculated, in a supercell of 48 atoms whose images lie 9.5 Å apart. There, at one mean-value k-point, away from Γ, VASP relaxed 13 defect structures with PBEsol, and then, with r²SCAN, the best at each charge that the defect held. A relaxation stops, often at its first step in the second functional, once it is predicted to gain under 4 meV more in the first or 8 meV in the second, and that gain is counted. One that runs out of steps may have up to 50 meV left. The size correction (after Kumagai and Oba) uses a static permittivity of 9.3 to 14.9 by axis.", "Only the nearest neighbours are listed, so longer bonds may be left out.", "In such a compound of V, HSE06's gap may be too wide as well as too narrow, and the levels' depths err with it.", "The remaining notes are on the crystal's structure and ground state.", "In our tests on thirteen oxides of pentavalent V, the gap in r²SCAN was from 13% narrower than the measured one to 30% wider, and more often wider."], "caution": "Some of these results are doubtful; see the notes after them.", "values": {"host_band_gap_eV": 4.57, "stable_charges": [1, 0], "further_charges_may_be_stable": true, "transition_levels": [{"charges": "+1/0", "above_valence_band_eV": 2.9, "below_conduction_band_eV": 1.67}], "capture_of_a_carrier": {"charge_before": 0, "captures": "hole", "zero_phonon_line_eV": 2.9, "relaxation_energy_eV": 1.09, "mean_phonon_energy_meV": 80, "huang_rhys_factor": 13.5, "classical_barrier_to_nonradiative_capture_eV": 0.76, "emission_peak_if_radiative_eV": 1.82, "emission_width_at_300_K_eV": 0.73}}, "structure": {"origin_choice": 2, "cell": {"a": 7.129, "c": 6.284}, "sites": [["Y", "4a", 0, 0.75, 0.125], ["V", "4b", 0, 0.25, 0.375], ["O", "16h", 0, 0.066, 0.2014]], "relaxed_in": "r²SCAN", "starting_structure": "a measured one from the Crystallography Open Database"}, "ground_state": {"method": "r²SCAN", "program": "our DFT code", "energy_above_hull_meV_per_atom": 0, "magnetic_order": "none"}, "notes_on_the_results": {"notes": ["VASP then relaxed the perfect cell and two of the defect's structures in HSE06, on the same lattice. The perfect cell's atoms moved by up to 0.01 Å, which gained 0.09 eV, and the defect's structures were given the same moves beforehand. The valence-band top is the perfect cell's highest level, moved by r²SCAN's step from its k-point to the true top. The gap of 4.57 eV is HSE06's by our DFT code on r²SCAN's structure, plus the 0.08 eV by which relaxing widened it at the cell's k-point.", "With r²SCAN, VASP also relaxed the states that are stable or nearly so in a larger supercell, of 96 atoms whose images lie 11.9 Å apart, and corrected them likewise. That changed their energies by −0.12 eV at +1 and −0.03 eV at 0. HSE06 wasn't run in that cell, and its energies at those charges are given the same changes.", "As the Fermi level rises through the gap, the defect's charge goes from +1 to 0. (+1/0) lies 2.90 eV above the valence-band top and 1.67 eV below the conduction-band bottom. No negative state was found to be stable in the gap.", "Counting from the valence-band top, the study from r²SCAN's energies, in HSE06's gap of 4.49 eV on r²SCAN's structure, has (+1/0) at 3.25 eV.", "At a charge of +1, it has 1 V at 2.15 Å and 2 Y at 2.60 to 2.77 Å, where O had 1 V at 1.70 Å and 2 Y at 2.31 to 2.43 Å, and lies 0.5 Å off the site. At a charge of 0, with one unpaired electron and 90% of the atoms' spin on one V, it has 1 V at 2.21 Å and 2 Y at 2.60 to 2.74 Å, where O had 1 V at 1.70 Å and 2 Y at 2.31 to 2.43 Å, and lies 0.5 Å off the site.", "The defect's own relaxation in HSE06 gained 0.01 eV at +1 and 0.02 eV at 0.", "At a charge of 0 the defect can capture a hole from the valence-band top, which frees 2.90 eV. The atoms then move, by 2.3 amu^½ Å in mass-weighted distance, and give 1.09 eV to phonons, so the emission peaks at 1.82 eV. Of that relaxation, 0.31 eV is the correction for the cell's size, mostly for the ions' polarisation beyond it. The motion and its forces are only those within the cell. By the forces that set off that motion, the phonons' mean energy is 80 meV, and so the Huang–Rhys factor is 14. That makes the band 0.70 eV wide at half its height in the cold, and 0.73 eV at 300 K. The two states' parabolas cross 0.76 eV up, which is the classical barrier to capture without light. Any error in HSE06's gap passes into these energies. Stiff modes rule the phonons' mean energy, so the Huang–Rhys factor is a lower bound. In our one test, HSE06 put the emission of C in GaN 0.6 eV too low.", "At a charge of −1 the extra electrons spread widely from each of the search's usual starting structures that settled in PBEsol, whose conduction band lies too low. So three distorted starting structures were relaxed again at a k-point where that band lies 0.44 eV higher. None gave a settled structure with those electrons localised in the gap. A DX centre isn't ruled out.", "The remaining notes are on the crystal's structure and ground state.", "Only estimates put some other structures of this formula higher, so one may still be lower. They rest on stored DFT results in our DFT code's r²SCAN and our DFT code's r²SCAN+rVV10, shifted by a fit to the scale of our DFT code's r²SCAN. Only the shift depends on structures that a learned potential relaxed."]}, "run_times": {"this_property": ["Our DFT code, r²SCAN single point (12 atoms, 4×4×4 k-mesh): 3 s on 4 vCPUs (Intel Xeon 6975P-C).", "Our DFT code, HSE06 single point with band energies (12 atoms, 32 k-points, bands at 1 k-point): 10 s on 16 vCPUs (AMD EPYC 9R45).", "Our DFT code, r²SCAN single point with band energies (12 atoms, 5×5×5 k-mesh, bands at 4 k-points): 7 s on 4 vCPUs (Intel Xeon 6975P-C).", "Our DFT code, r²SCAN DFPT Γ-point phonons, permittivity and Born charges with their ground state (12 atoms, 4×4×4 k-mesh, further k-points of its own for the field's response): 44 s on 4 vCPUs (Intel Xeon).", "pydefect, finite-size charge corrections, 15 runs: 2 to 3 s each on 4 vCPUs, summing to 37 s.", "Its runs, timed or not, include those on the perfect crystal, and the semilocal search for the defect's structures."]}}